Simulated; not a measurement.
{"formula": "Ba6AuAs2N", "space_group": "P2_1/c", "property": "orbital make-up of the electronic states", "method": {"name": "r²SCAN+rVV10, with Löwdin's projections of the states", "program": "our DFT code", "known_error": "In our tests on 61 crystals, our DFT code and VASP agreed within 0.05 eV on a centre and 1 point on a share nine times in ten, but another choice of orbitals often changes a share by 10 to 60% of itself, and typically moves a centre by 0.1 eV, or by 0.3 for an early metal's d and 0.7 for a metal's p."}, "notes": ["Our DFT code projects the states on free atoms' orbitals, made orthogonal by Löwdin's method, and our own script averages over energy, so counts and shares are approximate.", "A shell's centre is the mean energy of the middle 80% of its filled states, over all its element's atoms, and its marks are the means around their 10% and 90% points. Its count includes its share of the bonds, so a formally empty shell has one too.", "What a shell has below the lowest energy that is counted, as in the 2s bands of N, O and F, is left out, so its count can be short.", "Energies are from the Fermi level, and states are counted down to −12 eV, or −17 for Ba 5p and As 4s. A shell may have gaps between its marks, so its centre is a mean and needn't be a level. Weight in a distant band can pull a mark far out, and the centre too.", "Densities of states are of both spins, and are converged to about 5%, except beside narrow peaks and in dips. Those at the Fermi level are averaged over about 0.1 eV, so beside a steep edge they take in its tail.", "The rest of the states lies in shells that aren't named, such as most elements' outer s, or in no orbital, as between the atoms. Most metals' empty p shells aren't projected on, so their neighbours' counts and shares take in part of that weight.", "The empty d shell of Ba is projected on for the shares, and not for the counts.", "The d shell of Ba is wide enough to take in part of the neighbours' states, so its weight at the Fermi level can be too high.", "These states are calculated without spin–orbit coupling, which would split Au 5d and Ba 5p."], "values": {"filled_shells": {"Ba 5p": {"electrons_per_atom": 6.0, "centre_eV": -14.22, "lower_mark_eV": -14.8, "upper_mark_eV": -13.6}, "Au 5d": {"electrons_per_atom": 9.8, "centre_eV": -4.87, "lower_mark_eV": -5.0, "upper_mark_eV": -4.8}, "As 4s": {"electrons_per_atom": 1.8, "centre_eV": -10.0, "lower_mark_eV": -10.9, "upper_mark_eV": -9.9}, "As 4p": {"electrons_per_atom": 4.8, "centre_eV": -2.04, "lower_mark_eV": -2.6, "upper_mark_eV": -1.6}, "N 2p": {"electrons_per_atom": 4.7, "centre_eV": -2.01, "lower_mark_eV": -2.5, "upper_mark_eV": -1.7}}, "states_at_the_fermi_level_per_eV_per_atom": 0.21, "mean_states_per_eV_per_atom_in_ranges_from_the_fermi_level": {"−1.5 to 0 eV": 0.15, "−0.3 to 0 eV": 0.49, "0 to 0.3 eV": 0.5, "0 to 1.5 eV": 0.89}, "shares_at_the_fermi_level_percent": {"Ba 5d": 64, "As 4p": 4, "N 2p": 3, "As 4s": 1, "Au 5d": 1, "the rest": 28}, "states_at_the_fermi_level_per_eV_per_atom_of_its_element": {"Ba 5d": 0.23, "Au 5d": 0.011, "As 4s": 0.011, "As 4p": 0.041, "N 2p": 0.063}}, "structure": {"cell": {"a": 7.602, "b": 8.54, "c": 12.827, "beta": 123.01}, "sites": [["Ba", "4e", 0.1379, 0.1662, 0.4381], ["Ba", "4e", 0.283, 0.7092, 0.4304], ["Ba", "4e", 0.4182, 0.0546, 0.2731], ["Au", "2a", 0, 0, 0], ["As", "4e", 0.1934, 0.1022, 0.7441], ["N", "2d", 0.5, 0, 0.5]], "relaxed_in": "r²SCAN+rVV10", "starting_structure": "a calculated one from the Alexandria database"}, "ground_state": {"method": "r²SCAN+rVV10", "program": "our DFT code", "energy_above_hull_meV_per_atom": 80, "magnetic_order": "none"}, "notes_on_the_results": {"notes": ["Within 1.5 eV of the Fermi level the density of states, per eV and atom and averaged over about 0.1 eV, is highest (1.12) at +0.40 eV. Unaveraged, it is under 0.002, as in a gap or a very light band, from about −1.34 to −0.49 eV."]}, "run_times": {"this_property": ["Our DFT code, r²SCAN+rVV10 single point with density of states, 2 runs (20 atoms, 80 k-points, 432-point k-mesh for the density of states): 2.7 to 4.8 min each on 16 vCPUs (Intel Xeon).", "Of these, the runs added for the analysis of the shells (methods run: r²SCAN+rVV10) used 44 vCPU-minutes.", "Of these, the runs added for the analysis of the Fermi level (methods run: r²SCAN+rVV10) used 77 vCPU-minutes.", "A calculation may also rest on runs that weren't added for it."]}}